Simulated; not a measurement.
{"formula": "Cu2CoSnS4", "space_group": "I-42m", "property": "the electronic and static permittivities, Born charges and optical vibrations at Γ", "method": {"name": "the dielectric response, starting from the crystal as relaxed in HSE06", "program": "our DFT code", "as_run": ["Our DFT code calculated the response to a field and the vibrations at Γ by perturbation theory in HSE06, for the relaxed crystal, in its magnetic order and averaged over that order's domains. The force constants come from a coarser k-mesh than usual, on which soft polar vibrations come out too soft."], "in_general": "Perturbation theory gives the electronic permittivity and, except in most magnets, the Born charges. Where it can't take the ground state's functional, another stands in. Harmonic vibrations give the ions' part. Against measurements, r²SCAN's electronic permittivity was typically 5% off (HSE06's 2%), at worst 31% high or 66% low, and the top frequency 3%. Across 120 crystals, r²SCAN's static permittivity was typically 4% off below 20, and 21% above. Our DFT code gives the electrons' response and force constants. A repeat uses VASP. Our own scripts take slopes where runs give only forces or Berry phases, impose symmetry and sum rules, find the modes, and apply Gonze and Lee's formulas."}, "caution": "Some of these results are doubtful; see the notes after them.", "values": {"electronic_permittivity": null, "static_permittivity": null, "refractive_index": null, "birefringence": null, "lowest_optical_vibration_at_Γ_in_cm⁻¹": null, "highest_vibration_at_Γ_without_the_longitudinal_shift_in_cm⁻¹": null, "highest_vibration_at_Γ_with_the_longitudinal_shift_in_cm⁻¹": null}, "structure": {"cell": {"a": 5.418, "c": 10.884}, "sites": [["Cu", "4d", 0, 0.5, 0.25], ["Co", "2a", 0, 0, 0], ["Sn", "2b", 0, 0, 0.5], ["S", "8i", 0.2428, 0.2428, 0.1295]], "relaxed_in": "HSE06", "starting_structure": "a measured one from the Crystallography Open Database"}, "notes_on_the_results": {"notes": ["Our DFT code calculated the response to a field and the vibrations at Γ by perturbation theory in HSE06, for the relaxed crystal, in its magnetic order and averaged over that order's domains. The force constants come from a coarser k-mesh than usual, on which soft polar vibrations come out too soft.", "This tool's values are printed only as calculated, and are too unsure to count as results. The response to a field didn't converge with the k-points of our usual mesh, and a run on a finer one gave no result.", "Electronic permittivity ε∞, with the ions held: 6.73 in the plane of a and b and 6.95 along c, with a mean of 6.80. Well below the gap and above the vibrations, the mean gives a refractive index of 2.608, and the birefringence is 0.041, with the higher index for a field along c.", "Born charges in e, as means over directions: Cu +0.76, Co +1.67 (principal values +1.25, +1.89 and +1.89), Sn +3.18, S −1.59 (principal values −2.22, −1.43 and −1.12).", "Static permittivity, with the ions free and the cell held: 8.96 in the plane of a and b and 8.46 along c, with a mean of 8.79. Of the 1.99 that the ions add to the mean, 0.60 comes from the vibration at 241 cm⁻¹ (kinetic energy 76% S and 20% Cu), 0.42 from that at 343 cm⁻¹ (82% S and 17% Sn) and 0.32 from that at 297 cm⁻¹ (76% S and 22% Co). The polar vibrations' mean frequency, weighted by what each adds and taken over inverse squares, is 233 cm⁻¹. That leaves out those under 105 cm⁻¹, which together add only 0.08.", "Optical vibrations at Γ, without the longitudinal shift, in cm⁻¹: 81* (×2), 83, 105* (×2), 111*, 150*, 170* (×2), 241* (×2), 267, 296, 297* (×2), 297, 317*, 329, 343* (×2), 354*. Those marked * are infrared-active. The lowest one's kinetic energy is 51% Cu, 23% Sn, 15% S and 11% Co, and the highest one's 85% S and 13% Sn. With the field that a long polar wave brings, the highest frequency in any direction is 364 cm⁻¹, and that vibration's kinetic energy is 78% S and 18% Sn."], "on_the_method": {"caveats": ["This tool's values are printed only as calculated, and are too unsure to count as results."]}}, "run_times": {"this_calculation": ["Our DFT code, HSE06 DFPT Γ-point phonons with their ground state (16 atoms, 15 k-points, spin-polarised): 2.6 h on 32 vCPUs (AMD EPYC).", "Our DFT code, HSE06 single point (16 atoms, 30 k-points, spin-polarised): 2.5 min on 16 vCPUs (Intel Xeon).", "Our DFT code, HSE06 DFPT permittivity and Born charges with their ground state (16 atoms, 30 k-points, spin-polarised): 76 min on 32 vCPUs (AMD EPYC).", "Our DFT code, HSE06 DFPT permittivity and Born charges with their ground state, unfinished (16 atoms, 135 k-points, spin-polarised): 11 h on 32 vCPUs (AMD EPYC).", "Together these used 478 vCPU-hours."]}}